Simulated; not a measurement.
{"formula": "CaPdAsO6", "space_group": "P312", "property": "a calculation that gave no result", "of": {"calculation": "the phonons' Boltzmann equation", "settings": {"functional": "r2SCAN", "temperature": 300, "grain": 100}}, "method": {"name": "the phonons' Boltzmann equation, for the crystal as relaxed in r²SCAN", "program": "dft"}, "notes": ["The remaining notes are on the crystal's structure and ground state.", "Without a U, r²SCAN can turn an insulating oxide or halide with moments into a metal.", "r²SCAN can give a metal moments that are too large, or that the real one lacks, and can choose the wrong order."], "caution": "The crystal's structure or ground state is in some doubt; see the notes after the results.", "structure": {"cell": {"a": 5.007, "c": 5.028}, "sites": [["Ca", "1a", 0, 0, 0], ["Pd", "1d", "1/3", "2/3", 0.5], ["As", "1f", "2/3", "1/3", 0.5], ["O", "6l", 0.3777, 0.0207, 0.7065]], "relaxed_in": "r²SCAN", "starting_structure": "a calculated one from the Alexandria database"}, "ground_state": {"method": "r²SCAN", "program": "dft", "energy_above_hull_meV_per_atom": 93, "magnetic_order": "ferromagnetic"}, "notes_on_the_results": {"notes": ["The conductivity isn't settled, since in 2 of the first 2 pairs of displaced supercells the electrons settled with other magnetic moments than the crystal's at rest. The supercells have other k-points and another smearing than the ground state, which can change a metal's moments too.", "The remaining notes are on the crystal's structure and ground state.", "The Pd ions lie on a symmetry axis and, by a rough count from the net moment, may have their d level partly filled. Uniform strains that split it led to no clearly lower state, but no run started from a Jahn–Teller distortion that alternates from ion to ion. So r²SCAN could have missed a gap that needs such a distortion, or an order of the orbitals or charges."]}, "run_times": {"this_calculation": ["Drawing of randomly displaced supercells: 2 s on 4 vCPUs (AMD EPYC).", "r²SCAN single point, 4 runs (spin-polarised): from 26 s (27 atoms, 60 k-points) to 76 s (45 atoms, 45 k-points) on 16 vCPUs (Intel Xeon), summing to 3.5 min.", "Together these used 56 vCPU-minutes."]}}